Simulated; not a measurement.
{"series": "infrared bands: on α-cristobalite SiO₂(101) with 4.9 single silanols per nm²: a precursor of Hf binds at O–H and loses Cl as HCl", "what_changes": "the rest of the precursor", "about": "These values are gathered from the members' own records, and the series may have further members that aren't given here. A pair of members is compared in the methods that have both. The methods disagree on it if two put it in opposite orders, each by more than any stated margin, and it's otherwise too close to tell if one is within that margin. Signs are counted likewise. A percentage is null where the mean size is within the margin. Agreement between methods doesn't show that they're right.", "quantities": [{"quantity": "the harmonic wavenumber of the mean O–H stretch of hydrogen-bonded OH on A, after the step, in cm⁻¹", "methods_and_checks": ["Plane-wave PAW DFT on slabs in VASP 6.6.1, with each method's force constants at its own minimum, for the atoms around the named group alone. In the quantity's name, M stands for an added group's central atom, A for one of the face's own atoms other than C, N, O or a chalcogen, and Hal for a halogen. A mean is over r²SCAN+rVV10's modes of that motion, by our code's assignment, whatever their phase or intensity, so neither it nor a highest mode need be where a member's band peaks. The other methods' modes are matched to those. Anharmonicity, which these values lack, lowers a stretch of H by about 4%, or more if it's hydrogen-bonded. Against 27 measured bands of groups on oxides and nitrides, mostly as powders or films, r²SCAN+rVV10's wavenumbers (with anharmonicity for stretches of H, and otherwise harmonic) are a median 1.5% off, or 27 cm⁻¹, with 11 too high. 25 are within 6%, and the worst is 9% off. Of 24 differences of 20 cm⁻¹ or more between like bands, 19 have the right sign, and their median error is 60%. 2 more measured bands couldn't be matched with a calculated one. 1 hadn't finished, and couldn't turn the verdict. That missed our marks, which were a median of 2.5%, nine in ten within 6%, four signs in five, and differences to 50%."], "members": [{"member": "HfCl₄", "note": "Here it's the mean O–H stretch of hydrogen-bonded OH on Si.", "r²SCAN+rVV10": 3634.0, "rev-vdW-DF2": 3487.0, "PBEsol": 3441.0}, {"member": "HfCp₂Cl₂", "note": "Here it's the mean O–H stretch of hydrogen-bonded OH on Si.", "r²SCAN+rVV10": 3558.0, "rev-vdW-DF2": 3419.0, "PBEsol": 3367.0}], "agreement": {"margin": 10.0, "all methods": {"on_each_member's_sign": {"agree": 2, "disagree": 0}, "on_each_pair's_order": {"agree": 1, "disagree": 0}}, "rev-vdW-DF2 against r²SCAN+rVV10": {"on_each_member's_sign": {"agree": 2, "disagree": 0}, "on_each_pair's_order": {"agree": 1, "disagree": 0}, "mean_difference": -143.0, "mean_absolute_difference_as_percent_of_the_mean_size": 4.0, "mean_absolute_difference_in_changes_between_members_as_percent_of_their_mean_size": 10.5}, "PBEsol against r²SCAN+rVV10": {"on_each_member's_sign": {"agree": 2, "disagree": 0}, "on_each_pair's_order": {"agree": 1, "disagree": 0}, "mean_difference": -192.0, "mean_absolute_difference_as_percent_of_the_mean_size": 5.3, "mean_absolute_difference_in_changes_between_members_as_percent_of_their_mean_size": 2.6}}}, {"quantity": "the harmonic wavenumber of the highest heavy-atom stretch of O on A and M, after the step, in cm⁻¹", "methods_and_checks": ["Plane-wave PAW DFT on slabs in VASP 6.6.1, with each method's force constants at its own minimum, for the atoms around the named group alone. In the quantity's name, M stands for an added group's central atom, A for one of the face's own atoms other than C, N, O or a chalcogen, and Hal for a halogen. A mean is over r²SCAN+rVV10's modes of that motion, by our code's assignment, whatever their phase or intensity, so neither it nor a highest mode need be where a member's band peaks. The other methods' modes are matched to those. Anharmonicity, which these values lack, lowers a stretch of H by about 4%, or more if it's hydrogen-bonded. Against 27 measured bands of groups on oxides and nitrides, mostly as powders or films, r²SCAN+rVV10's wavenumbers (with anharmonicity for stretches of H, and otherwise harmonic) are a median 1.5% off, or 27 cm⁻¹, with 11 too high. 25 are within 6%, and the worst is 9% off. Of 24 differences of 20 cm⁻¹ or more between like bands, 19 have the right sign, and their median error is 60%. 2 more measured bands couldn't be matched with a calculated one. 1 hadn't finished, and couldn't turn the verdict. That missed our marks, which were a median of 2.5%, nine in ten within 6%, four signs in five, and differences to 50%."], "members": [{"member": "HfCl₄", "note": "Here it's the highest heavy-atom stretch of O on Hf and Si.", "r²SCAN+rVV10": 1031.0, "rev-vdW-DF2": 999.0, "PBEsol": 1010.0}, {"member": "HfCp₂Cl₂", "note": "Here it's the highest heavy-atom stretch of O on Hf and Si.", "r²SCAN+rVV10": 1046.0, "rev-vdW-DF2": 1014.0, "PBEsol": 1025.0}], "agreement": {"margin": 10.0, "all methods": {"on_each_member's_sign": {"agree": 2, "disagree": 0}, "on_each_pair's_order": {"agree": 1, "disagree": 0}}, "rev-vdW-DF2 against r²SCAN+rVV10": {"on_each_member's_sign": {"agree": 2, "disagree": 0}, "on_each_pair's_order": {"agree": 1, "disagree": 0}, "mean_difference": -32.0, "mean_absolute_difference_as_percent_of_the_mean_size": 3.1, "mean_absolute_difference_in_changes_between_members_as_percent_of_their_mean_size": 0.0}, "PBEsol against r²SCAN+rVV10": {"on_each_member's_sign": {"agree": 2, "disagree": 0}, "on_each_pair's_order": {"agree": 1, "disagree": 0}, "mean_difference": -21.0, "mean_absolute_difference_as_percent_of_the_mean_size": 2.0, "mean_absolute_difference_in_changes_between_members_as_percent_of_their_mean_size": 0.0}}}, {"quantity": "the harmonic wavenumber of the highest heavy-atom stretch of OH on A, after the step, in cm⁻¹", "methods_and_checks": ["Plane-wave PAW DFT on slabs in VASP 6.6.1, with each method's force constants at its own minimum, for the atoms around the named group alone. In the quantity's name, M stands for an added group's central atom, A for one of the face's own atoms other than C, N, O or a chalcogen, and Hal for a halogen. A mean is over r²SCAN+rVV10's modes of that motion, by our code's assignment, whatever their phase or intensity, so neither it nor a highest mode need be where a member's band peaks. The other methods' modes are matched to those. Anharmonicity, which these values lack, lowers a stretch of H by about 4%, or more if it's hydrogen-bonded. Against 27 measured bands of groups on oxides and nitrides, mostly as powders or films, r²SCAN+rVV10's wavenumbers (with anharmonicity for stretches of H, and otherwise harmonic) are a median 1.5% off, or 27 cm⁻¹, with 11 too high. 25 are within 6%, and the worst is 9% off. Of 24 differences of 20 cm⁻¹ or more between like bands, 19 have the right sign, and their median error is 60%. 2 more measured bands couldn't be matched with a calculated one. 1 hadn't finished, and couldn't turn the verdict. That missed our marks, which were a median of 2.5%, nine in ten within 6%, four signs in five, and differences to 50%."], "members": [{"member": "HfCl₄", "note": "Here it's the highest heavy-atom stretch of OH on Si.", "r²SCAN+rVV10": 988.0, "rev-vdW-DF2": 961.0, "PBEsol": 975.0}, {"member": "HfCp₂Cl₂", "note": "Here it's the highest heavy-atom stretch of OH on Si.", "r²SCAN+rVV10": 976.0, "rev-vdW-DF2": 948.0, "PBEsol": 957.0}], "agreement": {"margin": 10.0, "all methods": {"on_each_member's_sign": {"agree": 2, "disagree": 0}, "on_each_pair's_order": {"agree": 1, "disagree": 0}}, "rev-vdW-DF2 against r²SCAN+rVV10": {"on_each_member's_sign": {"agree": 2, "disagree": 0}, "on_each_pair's_order": {"agree": 1, "disagree": 0}, "mean_difference": -27.5, "mean_absolute_difference_as_percent_of_the_mean_size": 2.8, "mean_absolute_difference_in_changes_between_members_as_percent_of_their_mean_size": 8.3}, "PBEsol against r²SCAN+rVV10": {"on_each_member's_sign": {"agree": 2, "disagree": 0}, "on_each_pair's_order": {"agree": 1, "disagree": 0}, "mean_difference": -16.0, "mean_absolute_difference_as_percent_of_the_mean_size": 1.6, "mean_absolute_difference_in_changes_between_members_as_percent_of_their_mean_size": 50.0}}}]}